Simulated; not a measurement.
{"material": "amorphous As₂₂Se₄₉S₂₉", "nominal_atomic_percent": {"As": 22.0, "S": 29.0, "Se": 49.0}, "how_its_cells_were_made": "A learned potential (a NEP) cooled 6 melts of about 100 atoms (starting temperature 1200 K) at 0.7 K/ps, under 0.3 GPa, and another, PET-MAD, annealed them. VASP, in r²SCAN+rVV10 without spin, then relaxed each glass's atoms and volume at 0 K. The melts were cooled under a load, which was chosen to bring six trial glasses near their measured densities. So fast a quench leaves more disorder than a real glass has, and the composition may really crystallise or unmix.", "cell": "Number 4 of 6. One cell's values scatter about the glass's.", "atoms_in_the_cell": {"As": 22, "S": 29, "Se": 49}, "structure": {"method": "A learned potential's quench, last relaxed in r²SCAN+rVV10 by our DFT code.", "cubic_cell_side_angstrom": 14.281, "positions_angstrom": {"As": [[5.68, 2.47, 6.64], [9.44, 2.16, 6.84], [10.61, 5.08, 4.67], [13.36, 1.15, 10.65], [10.24, 1.76, 14.06], [11.48, 5.28, 0.95], [3.6, 2.56, 3.65], [10.46, 11.16, 13.25], [5.1, 5.9, 12.01], [7.83, 11.07, 4.11], [8.83, 6.91, 10.2], [7.58, 6.52, 2.17], [12.97, 0.95, 5.89], [8.76, 12.53, 6.85], [0.57, 12.93, 4.08], [11.3, 5.3, 8.19], [10.19, 14.17, 9.48], [2.85, 14.01, 1.58], [4.37, 3.21, 9.59], [6.59, 10.57, 8.84], [13.11, 7.32, 10.78], [11.77, 10.16, 1.54]], "S": [[2.88, 5.49, 11.78], [1.93, 11.01, 7.6], [10.24, 4.06, 11.36], [5.99, 4.33, 10.65], [5.59, 3.58, 3.29], [12.66, 12.13, 4.11], [2.91, 7.03, 7.34], [0.73, 0.23, 12.07], [8.96, 3.05, 12.56], [12.71, 10.58, 5.37], [14.2, 10.65, 8.18], [0.88, 3.14, 1.78], [4.68, 6.21, 6.68], [3.95, 3.04, 14.14], [9.68, 7.21, 4.91], [11.75, 13.89, 11.12], [5.72, 11.1, 4.98], [0.75, 1.1, 13.84], [11.54, 9.22, 13.73], [14.1, 2.7, 6.85], [3.71, 14.17, 9.67], [5.57, 14.01, 8.78], [2.07, 4.18, 3.0], [4.26, 13.54, 3.26], [8.94, 4.27, 6.82], [8.76, 10.47, 9.59], [13.82, 9.44, 2.26], [5.34, 0.21, 6.81], [12.27, 5.5, 6.16]], "Se": [[0.12, 10.57, 10.35], [0.01, 14.08, 8.92], [3.9, 1.5, 11.2], [1.58, 7.88, 5.81], [2.49, 11.3, 13.05], [8.82, 11.11, 0.83], [11.03, 1.96, 4.93], [13.7, 5.47, 12.2], [7.06, 12.02, 12.3], [11.01, 12.8, 7.63], [8.86, 10.22, 6.12], [12.17, 3.04, 0.21], [10.37, 7.53, 8.45], [6.31, 1.03, 13.76], [14.02, 0.87, 3.7], [10.95, 2.05, 8.79], [4.65, 11.33, 3.09], [6.56, 1.95, 4.4], [12.88, 8.64, 4.05], [12.55, 5.46, 3.08], [4.96, 4.97, 0.02], [4.1, 6.58, 3.19], [3.75, 9.3, 13.35], [1.7, 3.35, 13.88], [8.96, 2.31, 1.72], [11.91, 12.37, 0.49], [3.45, 3.16, 5.99], [9.46, 7.86, 2.83], [6.07, 7.87, 3.43], [7.49, 0.5, 1.43], [5.41, 11.16, 10.88], [8.84, 13.25, 4.53], [0.98, 8.44, 10.87], [6.27, 7.73, 6.79], [1.1, 12.37, 1.78], [6.92, 9.8, 0.31], [6.01, 8.27, 9.11], [8.73, 9.1, 11.29], [10.25, 6.18, 12.05], [2.65, 4.87, 9.71], [2.46, 8.05, 2.43], [7.52, 0.02, 11.98], [2.26, 7.85, 0.1], [1.35, 1.34, 7.71], [13.61, 5.79, 9.01], [13.52, 6.3, 0.11], [7.52, 7.58, 14.24], [2.15, 10.17, 5.6], [3.89, 12.98, 13.86]]}}, "density": {"method": "The volume that VASP's r²SCAN+rVV10 gave after the learned potential's quench.", "known_error": "It was about 4% under the measured density in 32 chalcogenide glasses and films.", "g_per_cm3": 3.68}, "thermal_conductivity": {"method": "Calculated by the harmonic theory of Allen and Feldman, in r²SCAN+rVV10 without spin, by our plane-wave PAW DFT code. That relaxed the cell's atoms again at its volume, to 0.003 eV/Å, and found its force constants by perturbation theory, at 300 eV and Γ. They were interpolated to 4×4×4 wavevectors, with the long-ranged forces of the Born charges. A mode's diffusivity sums its couplings to the others by the heat flux, and we gave that sum's delta function a Gaussian's standard deviation of 0.43 meV, which is four spacings of the lower half of the modes. The modes have Bose–Einstein statistics, and the structure is frozen at every temperature. Anharmonicity, the long free paths of sound waves, any electrons' heat and a film's interfaces are left out.", "known_error": "It usually reads low, and it failed its check on changes. For about 35 chalcogenide glasses and films at room temperature, it gave a median of about 0.75 of the measured value, and 0.6 to 1.15 for eight in ten. Most bulk selenides read about 0.7, as did Ge₂Sb₂Te₅, the best-measured film, while one laboratory's films and two Te-rich glasses mostly read high. It followed the changes among bulk Ge–Ga–Se glasses, but among like tellurides it did worse than assuming none. Other temperatures are unchecked, and many such glasses soften or crystallise below 600 K.", "cautions": ["Some of these results are doubtful; see the notes after them."], "at_300_k_w_per_m_k": 0.136, "along_x_y_and_z_at_300_k_w_per_m_k": [0.121, 0.124, 0.163], "by_temperature_w_per_m_k": {"100 K": 0.126, "150 K": 0.131, "200 K": 0.134, "250 K": 0.135, "300 K": 0.136, "400 K": 0.137, "500 K": 0.137, "600 K": 0.137}, "notes_on_the_results": {"cautions": ["In this cell, some interpolated modes away from Γ are imaginary, and are left out."]}}, "dielectric_response": {"method": "Perturbation theory in r²SCAN+rVV10 by our DFT code, on one shifted k-point, with the ions' part from the harmonic modes at Γ. One soft mode can dominate that part in a cell.", "known_error": "These weren't checked against measurements, and defect levels in a quenched cell's gap can inflate them. In 99 chalcogenide cells the electronic constant was a median 6% above that of a method in VASP, and the static one 9%. In this cell, the program warned that the k-points may be too few for this response.", "electronic_dielectric_constant": 6.95, "static_dielectric_constant": 10.4, "mean_born_charges_e": {"As": 1.65, "S": -0.55, "Se": -0.42}}, "run_times": ["r²SCAN+rVV10 relaxation, perturbation theory with a field and Allen–Feldman sums in our DFT code (100 atoms): 960 s on 16 vCPUs (AMD EPYC)."]}